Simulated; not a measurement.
{"formula": "SiO2", "space_group": "P3_221", "property": "point defect", "of": {"defect": "interstitial Li"}, "method": {"name": "r²SCAN supercell at one k-point, searched from several starting structures in PBEsol, corrected for its size, and set against HSE06's band edges, with the energies of the states that are stable or nearly so from a larger supercell of 162 atoms", "program": "VASP 6.6.1, with our DFT code for the band edges and the permittivity, and pydefect 0.10.1 for the correction", "known_error": "This sort of defect wasn't checked systematically, but donors' levels deeper than 0.1 eV were 0.4 eV from measured ones on average, and anion vacancies' 0.6 eV; formation energies were 0.5 eV off for Schottky and Frenkel pairs, nearly all in halides, and a like calculation of neutral oxygen vacancies was 0.8 eV off; those tests had no larger supercell."}, "notes": ["Charges from +1 to −1 were calculated, in a supercell of 72 atoms whose images lie 9.8 Å apart. There, at one mean-value k-point, away from Γ, VASP relaxed nine defect structures with PBEsol, and then, with r²SCAN, the best at each charge that the defect held. A relaxation stops, often at its first step in the second functional, once it is predicted to gain under 4 meV more in the first or 8 meV in the second, and that gain is counted. One that runs out of steps may have up to 50 meV left. The size correction (after Kumagai and Oba) uses a static permittivity of 4.4 to 4.6 by axis.", "The remaining notes are on the crystal's structure and ground state.", "The gap in r²SCAN is typically 20 to 30% too narrow, by our tests."], "caution": "Some of these results are doubtful; see the notes after them.", "structure": {"cell": {"a": 4.923, "c": 5.418}, "sites": [["Si", "3a", 0.4693, 0, "2/3"], ["O", "6c", 0.1448, 0.7315, 0.5483]], "relaxed_in": "r²SCAN", "starting_structure": "a measured one from the Crystallography Open Database"}, "values": {"host_band_gap_eV": 7.78, "stable_charges": [1, 0], "further_charges_may_be_stable": true, "transition_levels": [{"charges": "+1/0", "above_valence_band_eV": null, "below_conduction_band_eV": null}], "formation_energy_with_fermi_level_at_valence_band_top_eV": {"+1": -4.28, "0": null}, "formation_energy_with_fermi_level_in_mid_gap_eV": -0.39, "growth_for_these_energies": {"favours_the_defect": "most", "chemical_potentials_from_elements_at_0_K_eV": {"Li": -1.42}, "in_equilibrium_with": ["elemental Si", "solid Li₂Si₂O₅ from the Materials Project"]}, "unpaired_electrons": {"+1": 0, "0": 1}}, "ground_state": {"method": "r²SCAN", "program": "our DFT code", "energy_above_hull_meV_per_atom": 0, "magnetic_order": "none"}, "notes_on_the_results": {"notes": ["Aligned by the mean electrostatic potential, HSE06's valence-band top lies 0.88 eV below r²SCAN's, and its conduction-band bottom 0.30 eV above r²SCAN's, whose gap is 6.60 eV with the supercell's settings. Unless it is said below, a deep level stays put while those edges move, so its depth changes by that edge's shift.", "With r²SCAN, VASP also relaxed the states that are stable or nearly so in a larger supercell, of 162 atoms whose images lie 13.8 Å apart, and corrected them likewise. That changed their energies by −0.01 eV at +1 and −0.06 eV at 0 with the electron trapped. The results include those changes, while the structures, the relaxation that follows a capture and any other state's energy are the first cell's. Counting from the valence-band top, the first cell alone gave (+1/0) at 6.41 eV. Not all of that is settled.", "It isn't known whether the defect can turn negative.", "At a charge of +1, it has 4 O at 1.96 Å. At a charge of 0 the defect has the localised electron. 31% of its orbital is on one O, with 28% on one Si and 25% in all on two more O nearby. The first O's 2 bonds to Si, of 1.61 Å, lengthen by between 0.03 and 0.11 Å. The angle between those two bonds closes from 143° to 102°.", "From its element at 0 K, whatever else that would form, it costs 1.42 eV less.", "The following capture's numbers are only for information, and aren't settled, since the energy of one of its two charges isn't. At a charge of 0 the defect can capture a hole from the valence-band top, which frees 6.37 eV. The atoms then move, by 4.0 amu^½ Å in mass-weighted distance, and give 3.49 eV to phonons, so the emission peaks at 2.88 eV. Of that relaxation, 0.42 eV is the correction for the cell's size, mostly for the ions' polarisation beyond it. The motion and its forces are only those within the cell. By the forces that set off that motion, the phonons' mean energy is 68 meV, and so the Huang–Rhys factor is 51. That makes the band 1.15 eV wide at half its height in the cold, and 1.23 eV at 300 K. The two states' parabolas cross 0.59 eV up, which is the classical barrier to capture without light. Any error in HSE06's gap passes into these energies.", "At a charge of 0 the electron is loosely trapped. In our tests such ones came out up to 1.1 eV deeper than in HSE06, so that charge's energy and levels aren't settled.", "These numbers aren't settled, and are only for information. With the Fermi level at the valence-band top, the formation energy came out at 2.08 eV at a charge of 0. A localised carrier's energy is from an orbital of the distorted cell without it, and moves with its band edge from r²SCAN to HSE06. Counted from the valence-band top, the runs put the level (+1/0) at 6.37 eV.", "O₂ is taken as no richer than at 1000 K and 1 bar, and all else is at 0 K. With the Fermi level less than 4.28 eV above the valence-band top its energy is below zero, so it would form until it had pushed the Fermi level back.", "Only the nearest neighbours are listed, so longer bonds may be left out. HSE06 often makes so wide a gap too narrow, by a few tenths of an eV or, in the widest, by over 2 eV, so levels may lie further from one edge or both than is given, and one just inside the true gap may be missed. The edges' error also passes into the formation energies of charged states, and of those with a shallow or localised carrier."]}, "run_times": {"this_property": ["Our DFT code, r²SCAN single point (9 atoms, 5×5×5 k-mesh): 3 s on 4 vCPUs (AMD EPYC).", "Our DFT code, HSE06 single point with band energies (9 atoms, 4×4×4 k-mesh, bands at 3 k-points): 11 s on 16 vCPUs (AMD EPYC).", "Our DFT code, r²SCAN single point with band energies (9 atoms, 180 k-points, bands at 4 k-points): 4 s on 4 vCPUs (AMD EPYC).", "Our DFT code, r²SCAN DFPT Γ-point phonons, permittivity and Born charges with their ground state (9 atoms, 5×5×5 k-mesh, 5×5×5 k-mesh for the density and further k-points of its own for the field's response): 11 s on 16 vCPUs (AMD EPYC).", "pydefect, finite-size charge corrections, 18 runs: 2 to 3 s each on 4 vCPUs (AMD EPYC), summing to 46 s.", "Its runs, timed or not, include those on the perfect crystal, and any on an element, but not those behind its hull of competing phases."]}}